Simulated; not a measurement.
{"formula": "Ti3CrPt12", "space_group": "P4/mmm", "property": "magnetocrystalline anisotropy and orbital moments", "method": {"name": "r²SCAN with spin–orbit coupling, in the projected form, by second variation, summed by tetrahedra", "program": "dft", "known_error": "On 20 ferromagnetic metals in our tests, given their measured structures and orders, it had the measured easy direction for 16 and the anisotropy constant within a factor of two for 10, but another order can reverse its sign. r²SCAN has no unique form for spins that can tilt. On 60 random magnets with small cells, in the DFT code but with smearing, older PAW data and coarser k-meshes, the spin–orbit part in its multicollinear form, which we trust less, differed from the projected form's by a median of 21%, and had the other sign for 6. In the projected form, second variation came within 10% of self-consistent runs for 56 of the 58 of those that had both."}, "notes": ["These values belong to the calculated collinear order, which may well not be the real one, and another order would have others.", "With so heavy an element, second variation can be a third off a self-consistent result.", "The anisotropy is for 0 K, and includes the dipolar energy. We haven't tested the orbital moments against measurements.", "An element's sites are numbered as they come in the structure.", "The remaining notes are on the crystal's structure and ground state.", "r²SCAN can give a metal moments that are too large, or that the real one lacks, and can choose the wrong order."], "caution": "The crystal's structure or ground state is in some doubt; see the notes after the results.", "structure": {"cell": {"a": 3.918, "c": 15.661}, "sites": [["Ti", "1a", 0, 0, 0], ["Ti", "2g", 0, 0, 0.2546], ["Cr", "1b", 0, 0, 0.5], ["Pt", "1c", 0.5, 0.5, 0], ["Pt", "1d", 0.5, 0.5, 0.5], ["Pt", "2h", 0.5, 0.5, 0.2484], ["Pt", "4i", 0, 0.5, 0.1241], ["Pt", "4i", 0, 0.5, 0.3721]], "relaxed_in": "r²SCAN", "starting_structure": "a calculated one from the Alexandria database"}, "values": {"anisotropy_constant_MJ_per_m3": -0.53, "anisotropy_energy_meV_per_magnetic_atom": -0.8, "easy_plane_at_right_angles_to": "c", "direction_is_clear_of_the_k_point_error": true, "spin_magnetisation_T": 0.17, "orbital_moments_μB": {"spins along c": {"Ti1": 0.0, "Ti2": -0.019, "Cr": 0.058, "Pt1": 0.001, "Pt2": 0.061, "Pt3": -0.003}, "spins along a": {"Ti1": 0.004, "Ti2": -0.013, "Cr": 0.056, "Pt1": 0.002, "Pt2": 0.044, "Pt3": 0.002}}}, "ground_state": {"method": "r²SCAN", "program": "dft", "energy_above_hull_meV_per_atom": 0, "magnetic_order": "ferromagnetic", "kind_of_order_is_decided_in_this_method": false}, "notes_on_the_results": {"notes": ["Spin–orbit coupling is added to the collinear state by second variation. In r²SCAN the spin moments within atomic spheres are Ti2 0.09, Cr 3.40 μB.", "The spins lie in the plane at right angles to c. Along c they cost 0.80 meV per magnetic atom more, so K = −0.53 MJ/m³, to within about 0.05 from the k-points and how they are summed.", "In meV per magnetic atom, the energy along a less that along c is made of −0.85 from spin–orbit coupling in second variation with smearing, +0.10 from removing the smearing and −0.05 from the dipolar fields between the atoms (without a sample's shape). Half the change in each element's spin–orbit energy is Ti +0.00, Cr −0.07, Pt −0.68. That splits what two elements cause together equally between them, and would add up to the first part if second order were exact.", "Orbital moments are means over a site's atoms, projected on orthogonalised (Löwdin) atomic orbitals, in second variation, and positive where parallel to the atom's spin.", "The anisotropy field 2|K|/M would be 7.8 T, but no field, magnetic hardness or energy product is given as a value where μ₀M is under 0.2 T.", "The dipolar part is summed over the spin density of the run without spin–orbit coupling. It leaves out each atom's field on itself, taking an atom to be all the points that lie nearest to it.", "In its projected form, r²SCAN sees the spin density only along the direction that is being tested, so a tilt of the spins away from that direction has no exchange field.", "The finest k-mesh has 5,400 points. The directions' energies are summed on it by tetrahedra, which have no smearing but converge more slowly with the k-mesh. The density, the spin and orbital moments and the elements' shares have a Gaussian smearing of 0.1 eV. The PAW data and the cutoff, of 627 eV, are the defaults of the DFT code.", "The remaining notes are on the crystal's structure and ground state.", "The magnetic order is undecided, since the lowest states are too close to rank with confidence."]}, "run_times": {"this_property": ["r²SCAN single point (16 atoms, 200 k-points, spin-polarised): 81 s on 8 vCPUs (Intel Xeon).", "NumPy and SciPy, dipolar sum over the spin density: 16 s on 8 vCPUs (Intel Xeon).", "r²SCAN single point with force-theorem magnetic anisotropy, continued from the converged state, 2 runs (16 atoms, 200 k-points, spin-polarised): 12 min (1,600-point k-mesh for the non-self-consistent bands) and 28 min (5,400-point k-mesh for the non-self-consistent bands) on 8 vCPUs (Intel Xeon).", "Together these used 5.5 vCPU-hours."]}}